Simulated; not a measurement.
{"formula": "Sr2BN2F", "space_group": "Pnma", "property": "effective masses", "method": {"name": "r²SCAN without spin–orbit coupling or phonons, as the bare bands' conductivity masses, averaged over each edge's carriers at 300 K", "program": "The DFT code and BoltzTraP2 26.3.1", "known_error": "In our tests against HSE06 with spin–orbit coupling, r²SCAN's mean masses were 8% off for the electrons of 12 semiconductors and 13% off for the holes of nine, which were mostly too light."}, "notes": ["A carrier's mass is the harmonic mean over directions.", "The distance to the next band is the least at one k-point, among the states within 0.1 eV of the edge.", "The remaining notes are on the crystal's structure and ground state.", "The gap in r²SCAN is typically 20 to 30% too narrow, by our tests."], "values": {"electron_mass_mₑ": 0.47, "electron_masses_by_direction_mₑ": {"along b": 0.42, "along c": 0.49, "along a": 0.53}, "electron_density_of_states_mass_mₑ": 0.47, "effective_density_of_conduction_states_at_300_K_per_cm3": 8e+18, "conduction_bottom_at": "Γ", "distance_to_the_next_conduction_band_eV": 0.59, "hole_mass_mₑ": 1.4, "hole_masses_by_direction_mₑ": {"along b": 0.94, "along a": 1.4, "along c": 2.9}, "hole_density_of_states_mass_mₑ": 1.5, "effective_density_of_valence_states_at_300_K_per_cm3": 4.5e+19, "valence_top_at": "Γ", "distance_to_the_next_valence_band_eV": 0.06}, "structure": {"cell": {"a": 9.866, "b": 3.907, "c": 10.196}, "sites": [["Sr", "4c", 0.0262, 0.25, 0.1617], ["Sr", "4c", 0.1767, 0.25, 0.52], ["B", "4c", 0.2288, 0.25, 0.8276], ["N", "4c", 0.1471, 0.25, 0.9337], ["N", "4c", 0.3172, 0.25, 0.7293], ["F", "4c", 0.4537, 0.25, 0.1005]], "relaxed_in": "r²SCAN", "starting_structure": "a measured one from the Crystallography Open Database"}, "ground_state": {"method": "r²SCAN", "program": "dft", "energy_above_hull_meV_per_atom": 0, "magnetic_order": "none"}, "run_times": {"this_property": ["r²SCAN single point with band energies, 6 runs (24 atoms, 24 k-points): from 12 s (bands at 32 k-points) to 71 s (bands at 320 k-points) on 16 vCPUs (AMD EPYC), summing to 3.5 min.", "BoltzTraP2, band interpolation and Boltzmann transport (24 atoms, 6 bands, 312 irreducible k-points): 9 s on 4 vCPUs (Intel Xeon).", "Together these used 57 vCPU-minutes."]}}